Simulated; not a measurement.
{"property": "formation energy and charge levels of a defect in a 2D semiconductor or insulator", "host": "monolayer SnS₂ (1T)", "formula": "SnS2", "defect": "Bi on a site of Sn beside an adatom of H", "symbol": "Bi_Sn–H_ad", "series": ["Atoms on a site of Sn, beside an adatom of H, in monolayer SnS₂, with what is put in changing", "Monolayers with Bi on the site of a cation beside H as an adatom, with the host changing"], "method": "Plane-wave PAW DFT in our DFT code, on a free-standing monolayer that repeats only in its plane, with no symmetry and no vibrations. r²SCAN+rVV10 made 101 rough relaxations in a cell of 36 sites at one k-point, from different sites, remade bonds, random moves and net spins, and from the lowest neutral shapes among 120 relaxations in a learned potential. The search had no starts from the learned potential PET-MAD. In 3,051 other cases its starts gave a neutral form over 0.1 eV (4% of a typical gap) below the other first starts' in 1.0%, and such a form of another defect in 2.4%. That test covered only neutral states. r²SCAN+rVV10 relaxed the lowest few at each charge in the main cell of 108 sites at Γ, and HSE06, which has no dispersion here, relaxed the lowest few of those, and each charge's shape at the next. r²SCAN+rVV10 also tried HSE06's lowest. rev-vdW-DF2 relaxed only r²SCAN+rVV10's lowest, or failing that HSE06's. Each of these three functionals has its own lattice, which is held. Forces were brought under 0.025 eV/Å. The charges from −2 to +2 were tried. The screened hybrid is a single point on HSE06's structure. It is r²SCAN with a share of exact exchange that follows the sheet's calculated screening, from 13% at short range to 100% at long range. Spin–orbit coupling is only in the values that name it, which are single points with any moment along the normal. Each listed charge's lowest state in the main cell was tested by our DFT code's search for lower electronic states. A charged cell is corrected to a lone defect by our own form of the dielectric-slab correction (after Komsa and others, Phys. Rev. X 4, 031044), with r²SCAN+rVV10's static polarisabilities and the far atoms' potentials.", "lab_check_and_known_error": "This kind missed its lab check for levels, sites and ionisation energies, and passed it for the type of doping. The levels were measured by tunnelling in Mo and W dichalcogenides on substrates, while these sheets are free, and are themselves uncertain by 0.1 to 0.35 eV. With spin–orbit shifts added, HSE06's one-electron levels missed 21 measured depths by 0.30 eV on average (14% of the gap, against a mark of 10%), mostly by being shallower, and ordered 87% of clearly different pairs rightly. Its charge transition levels missed 12 by 0.29 eV (15%), the screened hybrid's by 0.27 (14%), and both ordered only 55% rightly. HSE06 had the measured type of doping in 24 of 26 cases, and the site, shape or spin in 10 of 14, some of them measured on thicker crystals, and two hosts' ionisation energies missed by 3% on average. Before doubtful measurements were set aside those were 25 of 29, 10 of 15 and, for three hosts, 6%. No formation energy was checked against a measurement. In r²SCAN+rVV10, and mostly in Mo and W dichalcogenides, a cell about twice as large moved formation energies and levels by 0.02 eV on average (under 1% of the mean energy or gap), though a shallow carrier's can move by 0.2. In that functional VASP repeated 49 formation energies to 0.02 eV on average (0.7% of their mean size), and 99 levels to under 0.01 eV (0.3% of the gap). In 59 cases from across this kind, a search with three times the starts found an HSE06 state that was over 0.1 eV lower (4% of a typical gap) at 10 of 195 charges, by up to 0.85 eV, though at none in a Mo or W dichalcogenide.", "definitions": "A defect counts as named while its guests stay near their sites and no other atom leaves its own by most of a bond. Other defects of the same atoms, such as swaps, weren't searched in full. Charge transition levels are thermodynamic, between the lowest shapes and spins found at each charge, and include the weakly screened energy of charging a sheet in vacuum. Of the band gaps, only the screened hybrid's and G₀W₀'s have that energy too, so a level just beyond another method's edge (a negative depth) can be inside a free sheet's gap. The screened hybrid's depths can be a few tenths of an eV too large, as its gap is mostly wider than G₀W₀'s and lacks spin–orbit coupling. A substrate or a dielectric would narrow the gap, and make donors and acceptors shallower. A carrier spreads over the cell if its mean weight on the outer half of the atoms is over 60% of that on all. A charge that is only such a carrier isn't counted, and a method that doesn't hold a charge has no value for its levels. A defect that is positive at mid-gap acts as a donor, and one that is negative as an acceptor, while a neutral one may still be a deep trap. There two charges are given where a level lies within 0.1 eV, and a neutral defect's spread carrier counts as given up. The screening length is 2π times the in-plane polarisability. One-electron levels are Kohn–Sham eigenvalues above that method's valence band, aligned by the far atoms with no charge correction. They're among the ten bands on either side of the last filled one, less those that spread over the cell. Without spin or spin–orbit coupling each holds two electrons. HSE06's solid reservoirs have r²SCAN+rVV10's cells, which are scaled to its own minimum unless they hold layers, chains or molecules. In a limit that is rich in one of the host's elements, the monolayer sets the other's, and no further compound is considered. A method in which the monolayer is unstable against its elements has no such limits. Heights count from the bent sheet, and nearest atoms are in Å from the defect's middle, with z along the normal. Moments are Hirshfeld's. A small v is a vacancy.", "notes": ["Bi_Sn–H_ad(-2) is counted, in r²SCAN+rVV10 and the runs that start from it, with another shape. There: One Bi lies on a site of Sn, with 6 S at 2.70, 2.73, 2.77 (×2), 2.82 and 2.91 Å. One H lies 0.88 Å beyond the sheet's outer plane of atoms, leaning from its nearest atom, with 1 S at 1.36 Å. The Bi and the H are 3.16 Å apart.", "In the screened hybrid the charge +2 isn't listed as stable, since it's the lowest only at Fermi levels where the perfect sheet itself traps carriers, or within 0.05 eV of those."], "host_values": {"lattice_constants_Å": {"HSE06": [3.66], "r²SCAN+rVV10": [3.655], "rev-vdW-DF2": [3.683]}, "bonds_in_HSE06_Å": {"Sn–S": [2.56]}, "band_gap_eV": {"HSE06": 2.52, "screened hybrid": 3.58, "r²SCAN+rVV10": 1.95, "rev-vdW-DF2": 1.48, "r²SCAN+rVV10 with spin–orbit coupling": 1.96, "G₀W₀ from r²SCAN, on HSE06's structure": 3.38}, "valence_band_from_the_vacuum_eV": {"HSE06": -7.44, "screened hybrid": -8.03, "r²SCAN+rVV10": -7.11, "rev-vdW-DF2": -6.95, "r²SCAN+rVV10 with spin–orbit coupling": -7.11}, "static_screening_length_in_r²SCAN+rVV10_Å": 46.2, "carriers_trapped_by_the_perfect_sheet": {"about": "In the same cells and methods, the sheet with no defect was searched for a pair of holes or of electrons that traps itself, from joined atoms and broken bonds, and in HSE06 for a single carrier, from a few distortions. A positive depth means that they are lower trapped than in the band, and a negative one that the state is metastable. No barrier to trapping was calculated, and none of this was checked against a measurement.", "states": [{"carriers": "two holes", "structure_in_HSE06": "Of the host's atoms, these have drawn together: S–S from 3.66 to 2.11 Å. Of the host's atoms, these have drawn apart: S–Sn from 2.56 to 3.73 Å and S–Sn from 2.56 to 3.74 Å. The sheet bends by 0.2 Å across the cell.", "transition": "(+2/0)", "above_the_valence_band_eV": {"HSE06": 0.08, "screened hybrid": 0.51, "r²SCAN+rVV10": -0.37}}]}, "formation_energy_eV_per_formula_unit": {"HSE06": -1.36, "r²SCAN+rVV10": -1.38, "rev-vdW-DF2": -1.11}}, "formation_energy_when_neutral_eV": {"from solid Bi (R-3m), H₂ gas and α-Sn": {"HSE06": 0.98, "r²SCAN+rVV10": 1.04, "rev-vdW-DF2": 0.77}, "on the two limits": "They are lower bounds, since a guest's own compounds with the host's elements may form first, which can raise them by several eV.", "Sn-rich, with Bi from solid Bi (R-3m) and H from H₂ gas": {"HSE06": 0.98, "r²SCAN+rVV10": 1.04, "rev-vdW-DF2": 0.77}, "S-rich, with Bi from solid Bi (R-3m) and H from H₂ gas": {"HSE06": -0.38, "r²SCAN+rVV10": -0.34, "rev-vdW-DF2": -0.33}}, "energy_to_part_it_into_its_two_neutral_defects_eV": {"HSE06": 1.59, "r²SCAN+rVV10": 1.41, "rev-vdW-DF2": 1.17}, "charge_with_the_Fermi_level_at_mid_gap": {"HSE06": "0", "screened hybrid": "0", "r²SCAN+rVV10": "0", "rev-vdW-DF2": "0"}, "charges_stable_within_the_gap": {"HSE06": [1, 0], "screened hybrid": [1, 0, -1]}, "charge_transition_levels": [{"transition": "(+2/+1)", "from_the_vacuum_eV": {"HSE06": -7.74, "screened hybrid": -7.85, "r²SCAN+rVV10": -7.75, "rev-vdW-DF2": -7.72, "r²SCAN+rVV10 with spin–orbit coupling": -7.76}, "above_the_valence_band_eV": {"HSE06": -0.3, "screened hybrid": 0.17, "r²SCAN+rVV10": -0.64, "rev-vdW-DF2": -0.77, "r²SCAN+rVV10 with spin–orbit coupling": -0.64}, "below_the_conduction_band_eV": {"HSE06": 2.82, "screened hybrid": 3.41, "r²SCAN+rVV10": 2.59, "rev-vdW-DF2": 2.25, "r²SCAN+rVV10 with spin–orbit coupling": 2.6}, "notes_on_the_results": {"caution": ["In HSE06 and the screened hybrid the perfect sheet's own level for trapped holes is deeper than this one or within 0.2 eV of it, so in this step the defect holds them little better, if at all."]}}, {"transition": "(+1/0)", "from_the_vacuum_eV": {"HSE06": -7.02, "screened hybrid": -7.07, "r²SCAN+rVV10": -6.96, "rev-vdW-DF2": -6.99, "r²SCAN+rVV10 with spin–orbit coupling": -6.95}, "above_the_valence_band_eV": {"HSE06": 0.42, "screened hybrid": 0.96, "r²SCAN+rVV10": 0.15, "rev-vdW-DF2": -0.05, "r²SCAN+rVV10 with spin–orbit coupling": 0.16}, "below_the_conduction_band_eV": {"HSE06": 2.1, "screened hybrid": 2.63, "r²SCAN+rVV10": 1.8, "rev-vdW-DF2": 1.53, "r²SCAN+rVV10 with spin–orbit coupling": 1.79}}, {"transition": "(0/-1)", "from_the_vacuum_eV": {"HSE06": -4.64, "screened hybrid": -4.68}, "above_the_valence_band_eV": {"HSE06": 2.81, "screened hybrid": 3.35}, "below_the_conduction_band_eV": {"HSE06": -0.28, "screened hybrid": 0.24}}, {"transition": "(-1/-2)", "caution": "Some of these results are doubtful; see the notes after them.", "from_the_vacuum_eV": {"HSE06": -4.33, "screened hybrid": -4.32}, "above_the_valence_band_eV": {"HSE06": 3.11, "screened hybrid": 3.7}, "below_the_conduction_band_eV": {"HSE06": -0.59, "screened hybrid": -0.12}, "notes_on_the_results": {"caution": ["At the charge -2, r²SCAN+rVV10 has another shape or spin than HSE06, and rev-vdW-DF2 starts from that. At the charge -2 the carrier is lower when spread over the cell in r²SCAN+rVV10, where a higher state that holds it is counted."]}}], "agreement_of_the_methods": "HSE06, r²SCAN+rVV10 and rev-vdW-DF2 agree on the sign of the formation energy from the elements, and span 0.27 eV, or 26% of the largest. HSE06, screened hybrid, r²SCAN+rVV10 and rev-vdW-DF2 agree on its charge at mid-gap. From the vacuum, the 4 functionals' (+2/+1) levels span 0.13 eV, or 5% of HSE06's gap. From the vacuum, the 4 functionals' (+1/0) levels span 0.11 eV, or 4% of HSE06's gap. From the vacuum, the 2 functionals' (0/-1) levels span 0.04 eV, or 2% of HSE06's gap. From the vacuum, the 2 functionals' (-1/-2) levels span 0.01 eV, or 0% of HSE06's gap.", "states": [{"charge": 2, "method": "HSE06", "net_spin_μB": 0, "structure": "One Bi lies 0.09 Å sideways from a site of Sn, with 6 S at 2.58 (×4), 2.62 and 2.75 Å. One H lies 1.14 Å beyond the sheet's outer plane of atoms, leaning from its nearest atom, with 1 S at 1.35 Å. Of the host's atoms, these have drawn apart: S–Sn from 2.56 to 3.20 Å. The Bi and the H are 3.18 Å apart.", "Bader_charges_e": ["Bi +1.55", "H +0.08"], "one_electron_levels_in_the_gap_eV": {"HSE06": ["1.03: empty, 77% on S, 16% on Bi, 6% on Sn"], "r²SCAN+rVV10 with spin–orbit coupling": ["0.47 (×2): empty"]}, "charge_correction_eV": 2.45, "nearest_atoms": ["Bi 0.91 0.03 0.04", "H -0.91 -0.03 2.65", "S -1.02 -0.99 1.72", "S 0.81 -2.13 -1.45", "S -1.02 1.03 -1.35", "S 2.71 1.05 -1.47", "S 2.71 -1.12 1.48", "S 0.88 2.14 1.53", "S -2.81 2.13 1.54", "Sn -2.90 0.04 0.16", "Sn 2.74 3.21 0.01", "Sn 4.59 -0.03 -0.02", "Sn -1.00 3.22 0.08", "Sn 2.72 -3.27 -0.03", "Sn -0.99 -3.50 -0.27"], "next_states_found": [{"higher_by_eV": {"HSE06": 0.03}, "net_spin_μB": 0, "structure": "One Bi lies 0.32 Å along the normal and 0.26 Å sideways from a site of Sn, with 5 S at 2.46, 2.55 (×2) and 2.59 (×2) Å. From it, that site's other neighbours are 1 S at 3.15 Å. One H lies 1.19 Å beyond the sheet's outer plane of atoms, leaning from its nearest atom, with 1 S at 1.35 Å. The Bi and the H are 4.46 Å apart."}]}, {"charge": 1, "method": "HSE06", "net_spin_μB": 1, "structure": "One Bi lies 0.17 Å along the normal and 0.18 Å sideways from a site of Sn, with 5 S at 2.52 and 2.67 (×4) Å. From it, that site's other neighbours are 1 S at 3.05 Å. One H lies 1.04 Å beyond the sheet's outer plane of atoms, leaning from its nearest atom, with 1 S at 1.35 Å. The Bi and the H are 4.40 Å apart.", "largest_moments_μB": ["S 0.19", "S 0.19", "S 0.17", "S 0.17", "Bi 0.11"], "Bader_charges_e": ["Bi +1.41", "H +0.07"], "one_electron_levels_in_the_gap_eV": {"HSE06": ["0.23: up, filled, 81% on S, 13% on Bi, 5% on Sn", "1.08: down, empty, 80% on S, 14% on Bi, 6% on Sn"], "r²SCAN+rVV10 with spin–orbit coupling": ["0.16: filled", "0.59: empty"]}, "charge_correction_eV": 0.63, "nearest_atoms": ["Bi 1.51 0.87 -0.16", "H -1.51 -0.87 2.52", "S -0.63 -0.36 1.63", "S 3.32 1.92 -1.56", "S 1.38 2.99 1.46", "S 3.28 -0.30 1.46", "S 1.31 -1.46 -1.45", "S -0.61 1.87 -1.45", "S -2.34 -3.49 1.47", "S -4.19 -0.28 1.47", "Sn -0.52 -2.49 0.02", "Sn -2.42 0.80 0.02", "Sn 5.11 0.77 0.00", "Sn 3.22 4.04 0.00", "Sn -0.50 3.99 0.02", "Sn 3.21 -2.43 0.02"], "next_states_found": [{"higher_by_eV": {"HSE06": 0.03}, "net_spin_μB": 1, "structure": "One Bi lies 0.05 Å along the normal and 0.05 Å sideways from a site of Sn, with 6 S at 2.63, 2.67 (×3), 2.73 and 2.87 Å. One H lies 1.09 Å beyond the sheet's outer plane of atoms, leaning from its nearest atom, with 1 S at 1.35 Å. Of the host's atoms, these have drawn apart: S–Sn from 2.56 to 3.27 Å. The sheet bends by 0.2 Å across the cell. The Bi and the H are 3.13 Å apart."}]}, {"charge": 0, "method": "HSE06", "net_spin_μB": 0, "structure": "One Bi lies 0.10 Å sideways from a site of Sn, with 6 S at 2.56, 2.75 (×2), 2.77 (×2) and 2.97 Å. One H lies 0.91 Å beyond the sheet's outer plane of atoms, leaning from its nearest atom, with 1 S at 1.35 Å. The Bi and the H are 4.32 Å apart.", "Bader_charges_e": ["Bi +1.38", "H +0.06"], "one_electron_levels_in_the_gap_eV": {"HSE06": ["0.43: filled, 82% on S, 12% on Bi, 6% on Sn"], "r²SCAN+rVV10 with spin–orbit coupling": ["0.42 (×2): filled"]}, "nearest_atoms": ["Bi 1.58 -0.91 -0.08", "H -1.58 0.91 -2.39", "S -0.58 0.33 -1.70", "S 3.40 -1.96 1.39", "S 1.49 1.42 1.42", "S -0.48 -2.00 1.42", "S -4.05 0.19 -1.43", "S -2.19 3.41 -1.43", "S 3.53 0.31 -1.59", "S 1.50 -3.21 -1.59", "Sn -2.24 -0.91 0.00", "Sn -0.33 2.40 0.00", "Sn 5.21 -0.84 -0.10", "Sn 3.33 -4.10 -0.10", "Sn 3.35 2.34 -0.06", "Sn -0.35 -4.07 -0.06", "Sn -4.01 2.32 0.04", "S -2.14 1.24 1.41"], "next_states_found": [{"higher_by_eV": {"HSE06": 0.11}, "net_spin_μB": 0, "structure": "One Bi lies 0.05 Å along the normal from a site of Sn, with 6 S at 2.66, 2.76 (×3), 2.80 and 2.99 Å. One H lies 1.01 Å beyond the sheet's outer plane of atoms, leaning from its nearest atom, with 1 S at 1.35 Å. Of the host's atoms, these have drawn apart: S–Sn from 2.56 to 3.22 Å. The Bi and the H are 3.00 Å apart."}]}, {"charge": -1, "method": "HSE06", "net_spin_μB": 1, "structure": "One Bi lies on a site of Sn, with 6 S at 2.69, 2.76 (×3), 2.79 and 2.94 Å. One H lies 0.97 Å beyond the sheet's outer plane of atoms, leaning from its nearest atom, with 1 S at 1.35 Å. Of the host's atoms, these have drawn apart: S–Sn from 2.56 to 3.11 Å. The Bi and the H are 3.15 Å apart.", "largest_moments_μB": ["Sn 0.25", "S 0.14", "S 0.12", "S 0.12", "S 0.10"], "Bader_charges_e": ["Bi +1.40", "H +0.02"], "one_electron_levels_in_the_gap_eV": {"HSE06": ["0.61: up, filled, 81% on S, 12% on Bi, 6% on Sn", "1.86: up, filled, 66% on S, 32% on Sn", "0.14: down, filled, 92% on S, 7% on Sn", "0.65: down, filled, 81% on S, 12% on Bi, 6% on Sn"]}, "charge_correction_eV": 0.57, "nearest_atoms": ["Bi -0.38 0.93 0.04", "H 0.38 -0.93 2.47", "S 1.48 -0.46 1.84", "S -2.34 2.02 -1.45", "S -0.38 -1.43 -1.43", "S 1.50 2.14 -1.58", "S -0.38 3.25 1.53", "S -2.40 -0.27 1.55", "S -0.43 -3.43 1.51", "Sn 1.42 -2.36 0.09", "Sn -2.22 4.10 0.03", "Sn -4.07 0.89 0.05", "Sn 1.45 4.12 -0.02", "Sn -2.24 -2.30 0.04", "Sn 3.35 1.01 -0.17", "S 3.29 -3.41 1.50"], "next_states_found": [{"higher_by_eV": {"HSE06": 0.09}, "net_spin_μB": 1, "structure": "One Bi lies on a site of Sn, with 6 S at 2.76 (×4) and 2.79 (×2) Å. One H lies 0.89 Å beyond the sheet's outer plane of atoms, leaning from its nearest atom, with 1 S at 1.36 Å. The Bi and the H are 3.73 Å apart."}]}, {"charge": -2, "method": "HSE06", "net_spin_μB": 0, "structure": "One Bi lies 0.08 Å along the normal from a site of Sn, with 6 S at 2.75 and 2.78 (×5) Å. One H lies 0.75 Å beyond the sheet's outer plane of atoms, leaning from its nearest atom, with 1 S at 1.36 Å. The sheet bends by 0.2 Å across the cell. The Bi and the H are 3.51 Å apart.", "Bader_charges_e": ["Bi +1.41", "H +0.01"], "one_electron_levels_in_the_gap_eV": {"HSE06": ["0.09: filled, 93% on S, 7% on Sn", "0.14: filled, 92% on S, 6% on Sn", "0.71: filled, 81% on S, 12% on Bi, 7% on Sn", "1.62: filled, 66% on S, 31% on Sn"], "r²SCAN+rVV10 with spin–orbit coupling": ["0.15 (×4): filled", "0.65 (×2): filled", "1.69 (×2): filled"]}, "charge_correction_eV": 2.31, "nearest_atoms": ["Bi 1.13 -0.66 -0.12", "H -1.13 0.66 2.22", "S -2.23 1.29 1.72", "S 1.21 1.64 1.44", "S -0.82 -1.86 1.44", "S 3.14 -1.81 1.42", "S -0.92 0.53 -1.51", "S 1.13 -3.00 -1.61", "S 3.17 0.52 -1.61", "Sn -0.66 2.58 -0.02", "Sn -2.56 -0.71 -0.02", "Sn 4.81 -0.66 -0.09", "Sn 2.97 -3.84 -0.09", "Sn -0.70 -3.87 -0.08", "Sn 3.00 2.54 -0.08"], "next_states_found": [{"higher_by_eV": {"HSE06": 0.02}, "net_spin_μB": 0, "structure": "One Bi lies 0.05 Å along the normal and 0.09 Å sideways from a site of Sn, with 6 S at 2.69, 2.72, 2.77 (×2), 2.85 and 2.98 Å. One H lies 1.05 Å beyond the sheet's outer plane of atoms, leaning from its nearest atom, with 1 S at 1.36 Å. Of the host's atoms, these have drawn apart: S–Sn from 2.56 to 3.07 Å. The Bi and the H are 3.49 Å apart."}]}], "lowest_neutral_shapes_of_the_search": [{"method": "r²SCAN+rVV10, roughly, in the small cell", "above_the_lowest_eV": 0.0, "net_spin_μB": 0, "structure": "One Bi lies 0.09 Å sideways from a site of Sn, with 6 S at 2.57, 2.76 (×4) and 2.95 Å. One H lies 0.90 Å beyond the sheet's outer plane of atoms, leaning from its nearest atom, with 1 S at 1.35 Å. The Bi and the H are 4.29 Å apart."}, {"method": "r²SCAN+rVV10, roughly, in the small cell", "above_the_lowest_eV": 0.11, "net_spin_μB": 0, "structure": "One Bi lies on a site of Sn, with 6 S at 2.67, 2.76 (×4) and 2.98 Å. One H lies 0.92 Å beyond the sheet's outer plane of atoms, leaning from its nearest atom, with 1 S at 1.35 Å. Of the host's atoms, these have drawn apart: S–Sn from 2.57 to 3.15 Å. The Bi and the H are 2.90 Å apart."}, {"method": "r²SCAN+rVV10, roughly, in the small cell", "above_the_lowest_eV": 0.17, "net_spin_μB": 0, "structure": "One Bi lies 0.15 Å along the normal from a site of Sn, with 5 S at 2.61, 2.75 (×2) and 2.79 (×2) Å. From it, that site's other neighbours are 1 S at 3.14 Å. One H lies 2.25 Å along the normal and 1.25 Å sideways from a site of Sn, with 1 S at 1.35 Å. The Bi and the H are 2.72 Å apart."}], "run_times": ["r²SCAN+rVV10 single point in our DFT code (36 atoms): 12 s on 4 vCPUs (AMD EPYC).", "r²SCAN+rVV10 rough relaxations of the search, up to eight in turn, in our DFT code, 16 runs (37 atoms): 83 to 1,045 s each on 4 vCPUs (AMD EPYC 9755).", "relaxations with a learned potential, and not DFT (37 atoms): 10 s on one shared H100.", "r²SCAN+rVV10 single point in our DFT code, 6 runs (108 to 109 atoms): 35 to 190 s each on 16 vCPUs (AMD EPYC, AMD EPYC 9755).", "r²SCAN+rVV10 relaxation in our DFT code, 18 runs (109 atoms): 180 to 744 s each on 16 vCPUs (AMD EPYC 9755, Intel Xeon 6975P-C, Intel Xeon Platinum 8259CL, Intel Xeon Platinum 8488C).", "HSE06 single point in our DFT code (108 atoms): 15 s on one H200.", "HSE06 relaxation in our DFT code, 18 runs (109 atoms): 14 to 41 s each on one H100.", "HSE06 search for a lower electronic state in our DFT code, 9 runs (109 atoms): 34 to 84 s each on one H100.", "r²SCAN+rVV10 search for a lower electronic state in our DFT code, 7 runs (109 atoms): 297 to 602 s each on 16 vCPUs (AMD EPYC 9755).", "screened hybrid single point in our DFT code (108 atoms): 28 s on one H200.", "screened hybrid single point with a search for a lower electronic state in our DFT code, 5 runs (109 atoms): 50 to 118 s each on one H100.", "rev-vdW-DF2 single point in our DFT code (108 atoms): 37 s on 16 vCPUs (AMD EPYC).", "rev-vdW-DF2 relaxation with a search for a lower electronic state in our DFT code, 5 runs (109 atoms): 157 to 586 s each on 16 vCPUs (AMD EPYC 9755, Intel Xeon 6975P-C).", "r²SCAN+rVV10 spin–orbit single point in our DFT code (108 atoms): 14 s on one H200.", "r²SCAN+rVV10 spin–orbit single point with a search for a lower electronic state in our DFT code, 4 runs (109 atoms): 12 to 35 s each on one H100."]}